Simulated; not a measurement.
{"formula": "YSbS3", "space_group": "P2_1/m", "property": "point defect", "of": {"defect": "F on S's site", "site": ["S", "2e", 0.8115, 0.25, 0.9727]}, "method": {"name": "r²SCAN+rVV10 supercell at one k-point, searched from several starting structures in PBEsol, corrected for its size, and set against HSE06's band edges", "program": "VASP 6.6.1, with our DFT code for the band edges and the permittivity, and pydefect 0.10.1 for the correction"}, "notes": ["Charges from +1 to −1 were calculated, in a supercell of 50 atoms whose images lie 11.0 Å apart. There, at one mean-value k-point, away from Γ, VASP relaxed 13 defect structures with PBEsol, and then, with r²SCAN+rVV10, the best at each charge that the defect held. A relaxation stops, often at its first step in the second functional, once it is predicted to gain under 4 meV more in the first or 8 meV in the second, and that gain is counted. One that runs out of steps may have up to 50 meV left. The size correction (after Kumagai and Oba) uses a static permittivity of 14 to 41 by axis. Of three sites it is on the one that is lowest at a charge of +1, by 0.21 and 0.21 eV in PBEsol. Its other charges were started only there, and on another site its levels may differ.", "F₂ is taken as no richer than at 1000 K and 1 bar, and all else is at 0 K.", "Only the nearest neighbours are listed, so longer bonds may be left out.", "The remaining notes are on the crystal's structure and ground state.", "Without spin–orbit coupling, a narrow gap in r²SCAN+rVV10 of a compound of Sb, Te, Hg or Tl can be too wide as well as too narrow."], "caution": "Some of these results are doubtful; see the notes after them.", "structure": {"cell": {"a": 7.529, "b": 3.992, "c": 7.664, "beta": 94.54}, "sites": [["Y", "2e", 0.0853, 0.25, 0.241], ["Sb", "2e", 0.4096, 0.25, 0.8234], ["S", "2e", 0.1298, 0.25, 0.6258], ["S", "2e", 0.462, 0.25, 0.3345], ["S", "2e", 0.8115, 0.25, 0.9727]], "relaxed_in": "r²SCAN+rVV10", "starting_structure": "a calculated one from the Alexandria database"}, "values": {"host_band_gap_eV": 1.38, "stable_charges": [1, -1], "transition_levels": [{"charges": "+1/-1", "above_valence_band_eV": 1.03, "below_conduction_band_eV": 0.35}], "formation_energy_with_fermi_level_at_valence_band_top_eV": {"+1": 0.15, "-1": 2.21}, "formation_energy_with_fermi_level_in_mid_gap_eV": 0.84, "growth_for_these_energies": {"favours_the_defect": "most", "chemical_potentials_from_elements_at_0_K_eV": {"F": -4.41, "S": -0.53}, "in_equilibrium_with": ["the phases into which the crystal would decompose, in its place", "elemental Sb", "solid Sb₂S₃ from the Materials Project", "solid Y₂S₃ from the Materials Project", "solid YSF from the Materials Project"]}}, "ground_state": {"method": "r²SCAN+rVV10", "program": "our DFT code", "energy_above_hull_meV_per_atom": 32, "magnetic_order": "none"}, "notes_on_the_results": {"notes": ["Aligned by the mean electrostatic potential, HSE06's valence-band top lies 0.24 eV below r²SCAN+rVV10's, and its conduction-band bottom 0.18 eV above r²SCAN+rVV10's, whose gap is 0.96 eV with the supercell's settings. These values leave out spin–orbit coupling, which narrows the ground state's gap by 0.02 eV. Unless it is said below, a deep level stays put while those edges move, so its depth changes by that edge's shift.", "The level (+1/−1) takes more than one electron at once (negative U), and there the charge 0 lies 0.34 eV higher by a hydrogen-like estimate.", "At a charge of +1, it has 2 Y at 2.22 Å and 1 Sb at 3.22 Å, where S had 3 Y at 2.73 to 2.79 Å and 3 Sb at 3.10 to 3.15 Å (of which 1 Y is now 3.60 Å away and 2 Sb are now 3.68 Å away), and lies 0.8 Å off the site. At a charge of −1, it has 2 Y at 2.18 Å and 1 Sb at 3.20 Å, where S had 3 Y at 2.73 to 2.79 Å and 3 Sb at 3.10 to 3.15 Å (of which 1 Y is now 3.92 Å away and 2 Sb are now 3.48 to 3.51 Å away), and lies 1.2 Å off the site.", "These energies put the crystal 32 meV per atom above its competing phases of other formulas, so it is taken as level with them, which narrows the chemical potentials' range or fixes them.", "The remaining notes are on the crystal's structure and ground state.", "The crystal's relaxation moved far from the starting structure.", "The crystal's strongest bonds, judged by their lengths, formed layers before its relaxation, and now form a three-dimensional network."], "on_the_method": {"known_error": "Twenty donors' levels were 0.15 eV from measured ones on average, but the seven deeper than 0.1 eV were 0.4 off and the worst 1.4; formation energies were 0.5 eV off for Schottky and Frenkel pairs, nearly all in halides, and a like calculation of neutral oxygen vacancies was 0.8 eV off."}}, "run_times": {"this_property": ["Our DFT code, r²SCAN single point, 2 runs (10 atoms): 9 s (40 k-points) and 15 s (168 k-points) on 4 vCPUs (AMD EPYC).", "Our DFT code, r²SCAN single point with band energies (10 atoms, 40 k-points, bands at 93 k-points): 6 s on 16 vCPUs (AMD EPYC).", "Our DFT code, r²SCAN single point with band energies (10 atoms, 40 k-points, bands at 11 k-points): 7 s on 4 vCPUs (AMD EPYC).", "Our DFT code, HSE06 single point with band energies (10 atoms, 72 k-points, bands at 1 k-point): 77 s on 16 vCPUs (Intel Xeon).", "Our DFT code, r²SCAN single point with band energies (10 atoms, 96 k-points, bands at 4 k-points): 10 s on 4 vCPUs (Intel Xeon).", "Our DFT code, r²SCAN DFPT Γ-point phonons, permittivity and Born charges with their ground state (10 atoms, 90 k-points, further k-points of its own for the field's response): 66 s on 16 vCPUs (Intel Xeon).", "pydefect, finite-size charge corrections, 12 runs: 2 s each on 4 vCPUs, summing to 24 s.", "Its runs, timed or not, include those on the perfect crystal, and any on an element, but not those behind its hull of competing phases."]}}